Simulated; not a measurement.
{"formula": "YMg2Co", "space_group": "Cmcm", "property": "electric field gradients and quadrupole couplings", "method": {"name": "r²SCAN", "program": "dft", "known_error": "In our tests on 74 crystals, none a known magnet or with a U, 83 quadrupole couplings lay typically 10% from the measured ones, but small ones can be far off, and in four salts with nearly degenerate d orbitals Fe's Mössbauer splittings were mostly 1.6 to 3 times too large."}, "notes": ["The gradients are for atoms at rest. Vzz is the tensor's principal value of largest size. A coupling is the size of eQVzz/h, for the isotope's tabulated quadrupole moment Q (Stone, IAEA, INDC(NDS)-0833, 2021).", "The gradients are those of the magnetic state, whose order, uneven filling of the orbitals or slight distortion can give a site a gradient or an asymmetry that the structure's symmetry forbids. Where it makes a site's atoms differ, the largest is given. An NQR line leaves out the hyperfine field of that order, which would split it.", "The remaining notes are on the crystal's structure and ground state.", "r²SCAN puts the magnetic metals Cr, Fe and Co too low in energy beside many of their compounds, so one that has been made can seem unstable, most of all where that element is among its competing phases.", "r²SCAN can give a metal moments that are too large, or that the real one lacks, and can choose the wrong order."], "caution": "Some of these results are doubtful; see the notes after them.", "structure": {"cell": {"a": 3.886, "b": 10.156, "c": 8.554}, "sites": [["Y", "4c", 0, 0.0612, 0.25], ["Mg", "8f", 0, 0.3484, 0.0539], ["Co", "4c", 0, 0.7661, 0.25]], "relaxed_in": "r²SCAN", "starting_structure": "a calculated one from the Alexandria database"}, "values": {"sites": {"Y": {"Vzz_1e21_V_per_m2": 4.95, "asymmetry": 0.17}, "Mg": {"Vzz_1e21_V_per_m2": -1.21, "asymmetry": 0.59, "isotope": "25Mg", "quadrupole_coupling_size_MHz": 5.82, "highest_NQR_line_MHz": 1.65}, "Co": {"Vzz_1e21_V_per_m2": -2.65, "asymmetry": 0.2, "Vzz_axis": "along c", "isotope": "59Co", "quadrupole_coupling_size_MHz": 26.9, "highest_NQR_line_MHz": 5.74}}}, "ground_state": {"method": "r²SCAN", "program": "dft", "energy_above_hull_meV_per_atom": 96, "magnetic_order": "antiferromagnetic"}, "notes_on_the_results": {"notes": ["By Löwdin's projections, Co's d orbitals hold 8.00 electrons, and dxy + dx²−y² − (dxz + dyz)/2 − dz² is −0.03, with z along the axis of Vzz. These counts move charge from anions to cations, so they compare only between sites with like neighbours, and to about 0.03 electron. A positive imbalance makes Vzz more positive, but uneven p orbitals, which aren't counted, often outweigh it.", "At Y and Mg, a coarser mesh of k-points may change the gradient by up to a quarter, or by 0.04 × 10²¹ V/m² where it is small."]}, "run_times": {"this_property": ["r²SCAN single point with electric field gradients, 2 runs (16 atoms, spin-polarised): 72 s (264 k-points) and 2.9 min (600 k-points) on 16 vCPUs (Intel Xeon).", "r²SCAN single point (16 atoms, 320 k-points, spin-polarised): 2.1 min on 16 vCPUs (Intel Xeon).", "Together these used 99 vCPU-minutes."]}}